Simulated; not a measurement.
{"fragment": "CH3OH", "formula": "CH4O", "covered_by": "acac*, 2 in the cell, or 1.3 a nm²", "abbreviations": {"acac": "acetylacetonate, C5H7O2"}, "face": "Rh(111)", "about": "Part of a network of reactions for the thermal atomic layer deposition of Rh on itself. The slab was cut from the crystal at rev-vdW-DF2's lattice (a = 3.811 Å), and is 6.6 Å thick, with its lowest 50% of atoms held. In rev-vdW-DF2's tests of this slab with Cl, CO and an adatom, a finer k-mesh than the energies' moved an energy of adsorption by up to 0.01 eV (0.6%), a wider cell (where the site was the same) by 0.04 eV (2.1%), and more held layers by 0.06 eV (3.0%), where the percentages are of those energies' mean size. The clean slab has no moment in rev-vdW-DF2, but r²SCAN+rVV10 has a magnetic state that is 3 meV an atom lower, which isn't used.", "method": "Plane-wave PAW DFT in our DFT code. rev-vdW-DF2 made the structures and vibrations, from starts that learned potentials proposed, and r²SCAN+rVV10, optB88-vdW and RPBE are single points on those structures. optB88-vdW is close kin to rev-vdW-DF2, so their agreement shows little. RPBE has no dispersion, so it binds large fragments too weakly, to the slab and to each other. A star marks what is adsorbed. Energies are electronic, with no zero-point energy unless they say so. PET-MAD ran with D3 dispersion. The slab is Rh100, with its lowest 50 atoms held, in a cell of 1.57 nm² by 25 Å, with a dipole correction. Its k-mesh is 2×2 shifted for structures and 3×3 for energies, which are extrapolated from a Gaussian smearing of 0.2 eV. Each energy had a search for lower electronic states. rev-vdW-DF2's also tested for a magnet, and the other methods have spin only where it found one. In a bond or a structure the slab's atoms are marked (s) and the layer's (l), and z is from the slab's highest atom under the layer alone. Atoms count as bonded within 1.22 times the sum of their covalent radii plus 0.1 Å, and hollows of different stacking aren't told apart. Wavenumbers are with the slab held still, so by the reduced mass the stretch of a bond to one of its atoms is too low, by up to about half where that atom is much the lighter. The layer is held still too, so the stretch of a heavy atom's bond to one of its light atoms can be several times too low. The layer's copies are spectators, and whatever the equation names is added to them. Every structure has that same count, which stay whole on the slab but are arranged anew, and its energy is taken against the layer alone, as its own search arranged it, which needn't be the lowest way. What is added can squeeze the spectators into the rest of a small cell, which can cost more than on a wide face at this coverage. Only a metal atom that is added, bare or in a complex, may bond to spectators, and not if one of its ligands is their like. Any other bond to one counts as another species, and so as another step. Whether such a layer would form, or last at a process's temperature, isn't tested here.", "the_layer_alone_in_rev-vdW-DF2": {"copies_by_their_bonds": {"C to 1 Rh (×3); O to 1 Rh; O to 2 Rh": 2}}, "known_errors": ["Against 9 binding energies of H, O and small molecules on Ru, Rh and Ir, derived from measurements, the mean absolute error was 0.33 eV (29% of the mean size) in rev-vdW-DF2, 0.49 (43%) in r²SCAN+rVV10, 0.33 (29%) in optB88-vdW and 0.29 (25%) in RPBE. In rev-vdW-DF2, all of them were too strong. RPBE's error is mostly that of NH₃ and two alkanes, which it binds too weakly or not at all. In rev-vdW-DF2, 7 differences between them of over 0.2 eV (0.61 on average) were 25% off, and 100% had the right sign. So rev-vdW-DF2 missed our pass mark (0.2 eV and 25%, with differences under 50% off and 85% right in sign). Trends between faces are barely tested. No measured case had a halogen, a precursor or a large ligand, or was on Mo or a compound.", "That check is of clean faces. Among spectators only two values were checked, water's binding among O on Ru and CO's barrier to burning among O on Rh (with 0.44 of a layer, against the measured 0.5), and the mean absolute error was 0.18 eV (20% of the mean size) in rev-vdW-DF2, 0.33 (37%) in r²SCAN+rVV10, 0.18 (21%) in optB88-vdW and 0.27 (30%) in RPBE. These are too few for a pass.", "A lower arrangement may exist. A fragment that is no step's reactant has seldom had such a start.", "Of 161 random states and tops on covered faces, a search twice as long from another seed found one lower by over 0.1 eV for 29 (18%), by 1.12 eV at most, and only a higher one for 25. It found one for 1 of the 2 that had none.", "In 14 random cases with no spin in the narrower cells, VASP's r²SCAN+rVV10 gave the saddles' heights over their two ends within 0.008 eV of this program's on average (1.0% of their mean size), and 0.04 eV at worst."], "search": "The learned potential PET-MAD relaxed 73 starts, and then 32 changes to the lowest. Another learned potential relaxed the lowest again. DFT relaxed 4 of the proposed structures.", "reaction": "CH3OH(g) → CH3OH*", "its_energy_eV": {"covered": {"rev-vdW-DF2": -0.83, "r²SCAN+rVV10": -1.01, "optB88-vdW": -0.9, "RPBE": -0.07, "range": "0.94 eV, 134% of their mean size (0.18 eV without RPBE)", "signs": "agree"}, "clean": {"rev-vdW-DF2": -0.66, "r²SCAN+rVV10": -0.82, "optB88-vdW": -0.7, "RPBE": -0.03}}, "rise_from_the_clean_face_eV": {"rev-vdW-DF2": -0.17, "r²SCAN+rVV10": -0.19, "optB88-vdW": -0.21, "RPBE": -0.04, "range": "0.17 eV, 111% of their mean size (0.04 eV without RPBE)", "signs": "agree"}, "in_rev-vdW-DF2": {"bonded": "O to 1 Rh", "bonded_on_the_clean_face": "O to 1 Rh", "bonds_to_the_slab_Å": {"O5–Rh(s)": [2.23]}, "own_bonds_Å": {"C1–H2": 1.1, "C1–H3": 1.1, "C1–H4": 1.1, "C1–O5": 1.44, "O5–H6": 0.99}, "bader_charge_e": 0.07, "bader_charges_e": {"C1": 0.45, "H2": 0.02, "H3": 0.03, "H4": 0.02, "O5": -1.06, "H6": 0.61}, "work_function_eV": {"the_layer_alone": 4.63, "with_it": 4.33}, "wavenumbers_cm-1": "68 91 155 168 201 275 804 974 1088 1127 1372 1405 1427 1438 2905 2980 3030 3240", "to_the_nearest_spectators_Å": ["H6–O(l) 1.74", "O5–H(l) 2.71"], "structure_Å": "C1 0.00 0.00 2.92; H2 -0.30 0.08 3.97; H3 0.60 -0.91 2.76; H4 0.60 0.88 2.62; O5 -1.18 -0.13 2.09; H6 -1.72 0.70 2.19; Rh(s) -0.94 -0.31 -0.12; O(l) -2.34 2.30 1.88; H(l) -1.98 -2.68 2.49"}, "notes": ["Some of the clean face's values are from a cell of another width."], "run_times": ["a search for a fragment's layers with the learned potential PET-MAD (226 atoms): 5,466 s on 16 vCPUs (AMD EPYC).", "anneals by molecular dynamics, and relaxations with a learned potential, and not DFT (128 atoms): 128 s on one shared H100.", "relaxations with a learned potential, and not DFT, 2 runs (128 to 134 atoms): 2 s each on one shared H100.", "rev-vdW-DF2 relaxation of a slab in our DFT code, 8 runs (128 to 134 atoms): 183 to 419 s each on 16 vCPUs (AMD EPYC, Intel Xeon).", "rev-vdW-DF2 single point on a slab in our DFT code, with a search for lower electronic states, 4 runs (128 to 134 atoms): 55 to 1,363 s each on 16 vCPUs (AMD EPYC).", "a search for a fragment's poses with the learned potential PET-MAD (106 atoms): 303 s on 16 vCPUs (AMD EPYC).", "a search for a fragment's poses among spectators with the learned potential PET-MAD (134 atoms): 820 s on 16 vCPUs (Intel Xeon).", "r²SCAN+rVV10 single point on a slab in our DFT code, with a search for lower electronic states, 2 runs (128 to 134 atoms): 434 to 1,460 s each on 16 vCPUs (AMD EPYC, Intel Xeon).", "optB88-vdW single point on a slab in our DFT code, with a search for lower electronic states, 2 runs (128 to 134 atoms): 114 to 300 s each on 16 vCPUs (AMD EPYC, Intel Xeon).", "RPBE single point on a slab in our DFT code, with a search for lower electronic states, 2 runs (128 to 134 atoms): 96 to 110 s each on 16 vCPUs (AMD EPYC).", "rev-vdW-DF2 force constants of an adsorbate by finite differences in our DFT code (134 atoms): 2,435 s on 16 vCPUs (Intel Xeon)."]}